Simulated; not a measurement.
{"formula": "YCoAl", "space_group": "Pnma", "property": "altermagnetism and spin splitting", "method": {"name": "r²SCAN", "program": "dft", "known_error": "Its classing of a given order agreed with a second analysis for all 137 antiferromagnets in our tests, so it is as sure as the calculated order and structure."}, "notes": ["In the calculated order, spins are parallel out to 3.86 Å, and opposed in all of the Co–Co pairs at 4.06 Å and in half at 4.22 Å. The real crystal's pattern can be another.", "The remaining notes are on the crystal's structure and ground state.", "r²SCAN puts the magnetic metals Cr, Fe and Co too low in energy beside many of their compounds, so one that has been made can seem unstable, most of all where that element is among its competing phases."], "caution": "The crystal's structure or ground state is in some doubt; see the notes after the results.", "structure": {"cell": {"a": 6.736, "b": 4.056, "c": 7.885}, "sites": [["Y", "4c", 0.0311, 0.25, 0.1766], ["Co", "4c", 0.2719, 0.25, 0.8698], ["Al", "4c", 0.1362, 0.25, 0.5533]], "relaxed_in": "r²SCAN", "starting_structure": "a calculated one from the Open Quantum Materials Database"}, "values": {"is_altermagnet": false, "largest_spin_moment_within_a_sphere_μB": 0.96}, "ground_state": {"method": "r²SCAN", "program": "dft", "energy_above_hull_meV_per_atom": 37, "magnetic_order": "antiferromagnetic"}, "notes_on_the_results": {"notes": ["It isn't an altermagnet, since a translation takes one spin's atoms to the other's, which makes the two spins' bands the same at every k-point. None of the orders that were searched is one.", "The remaining notes are on the crystal's structure and ground state.", "Another structure of this formula, one built by analogy with a form of YCoGa, in space group Pnma too but with its atoms arranged differently, lies 32 meV per atom below the crystal.", "Only some starts reach its moments, and DFT often gives such a metal moments that the real one lacks, so this one's may not be real.", "In its magnetic order, a distortion shifts atoms by up to 0.01 Å, which is averaged out in the structure that is given."]}}